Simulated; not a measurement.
{"formula": "KEuPdO3", "space_group": "C2/m", "property": "Mössbauer parameters", "of": {"nucleus": "151Eu"}, "method": {"name": "r²SCAN", "program": "dft", "known_error": "In our tests its isomer shifts missed 26 measured ones by 1.3 mm/s on average, of a range of 14."}, "notes": ["The parameters are for atoms at rest. Velocities are for the γ ray of 21.54 keV. The coupling is eQVzz, for the ground level's tabulated quadrupole moment Q of +903 mb (Stone, IAEA, INDC(NDS)-0833, 2021).", "The isomer shift is against EuF₃, from the density at the nucleus by a straight line that is fitted to the measured shifts of 26 sites. It spreads the shifts of Eu(II) about half as widely again as they are measured. For Eu(III) it has held only in oxides and a fluoride. Beside Cl and Br, r²SCAN left that ion partly divalent, and its shift 4 mm/s too low. We haven't compared this nucleus's calculated couplings with measured ones.", "Spin–orbit coupling is left out, which can move the gradients at and beside Eu. In our tests it moved some heavy elements' by next to nothing, and Bi's in Bi₂Se₃ by over half.", "The gradients are those of the magnetic state, whose order, uneven filling of the orbitals or slight distortion can give a site a gradient or an asymmetry that the structure's symmetry forbids.", "The remaining notes are on the crystal's structure and ground state.", "r²SCAN puts Eu's filled 4f levels too high, which narrows the gap of a compound of divalent Eu or closes it, and its volume can be 5% too small. It also binds trivalent Eu too weakly, by about 0.6 eV for each Eu atom beyond its usual error, in our test against measurement.", "Beside the open 4f shell of trivalent Ce, Eu or Yb, the gap in r²SCAN usually opens at the 4f levels, and was 4 to 8 times too narrow in our tests on five oxides.", "r²SCAN can choose the wrong magnetic order, or give one to a crystal that really has none."], "caution": "The crystal's structure or ground state is in some doubt; see the notes after the results.", "structure": {"cell": {"a": 13.132, "b": 3.923, "c": 7.329, "beta": 104.64}, "sites": [["K", "4i", 0.1433, 0, 0.0639], ["Eu", "4i", 0.1509, 0, 0.577], ["Pd", "4i", 0.494, 0, 0.7229], ["O", "4i", 0.0057, 0, 0.3073], ["O", "4i", 0.3323, 0, 0.6321], ["O", "4i", 0.3477, 0, 0.2223]], "relaxed_in": "r²SCAN", "starting_structure": "a measured one from the Crystallography Open Database"}, "values": {"sites": {"Eu": {"isomer_shift_mm_per_s": -0.4, "quadrupole_coupling_mm_per_s": null}}}, "ground_state": {"method": "r²SCAN", "program": "dft", "energy_above_hull_meV_per_atom": 0, "magnetic_order": "ferromagnetic", "kind_of_order_is_decided_in_this_method": false}, "notes_on_the_results": {"notes": ["At Eu the calculation gives a quadrupole coupling eQVzz of −10.84 mm/s, from Vzz = −8.62 towards a neighbouring O and η = 0.69, with Vzz in 10²¹ V/m².", "No quadrupole coupling is given as a value, since the f shell isn't half full, and this calculation can't be relied on for which of its orbitals are filled.", "No hyperfine field is given, since in our tests at Eu and Gd its contact part was 3 to 8 times the whole measured field.", "The remaining notes are on the crystal's structure and ground state.", "Its Eu has a moment of about 6 μB, which marks it as trivalent, or nearly so. The real trivalent ion has no moment in its ground state, since its orbital moment, which is left out here, cancels its spin. r²SCAN also puts its one empty majority-spin 4f level at or just above the Fermi level, which closes any real gap or makes it far too narrow.", "The magnetic order is undecided, since the lowest states are too close to rank with confidence."]}, "run_times": {"this_property": ["r²SCAN single point with electric field gradients (12 atoms, 240 k-points, spin-polarised): 32 s on 16 vCPUs (AMD EPYC)."]}}